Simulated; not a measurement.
{"formula": "Ca2Sn", "space_group": "Fm-3m", "property": "Seebeck coefficient against doping and temperature", "of": {"carriers": "electrons"}, "method": {"name": "Boltzmann equation at a constant relaxation time, on HSE06's bands with spin–orbit coupling, as our own script fitted them to its levels and r²SCAN's", "program": "The DFT code and BoltzTraP2 26.3.1", "known_error": "In our tests on 16 doped crystals with gaps under 1 eV in r²SCAN, it missed 66 measured coefficients by 20 μV/K in the median, and nine in ten by under 70."}, "notes": ["BoltzTraP2 interpolated the bands from 100 k-points that symmetry leaves distinct, and misses further points near the edges by about 1 meV.", "Each mass is that of one parabolic band with as many electrons and the same conductivity or Seebeck coefficient. Those are of the electrons alone, and count the undoped crystal's own among them.", "While one sign of carrier conducts, the coefficient depends on how the relaxation time changes with energy, and not on its length. The second set of values has scattering in proportion to the density of states, which in doped crystals missed measurements by more, nearly always falling short, and sometimes had the wrong sign.", "The highest power factor is sought among the dopings of 10¹⁷ to 10²¹ per cm³ that give the coefficient the carriers' own sign, and leave the Fermi level within 0.5 eV of the gap.", "Doping only moves the Fermi level in the static crystal's bands, which is crude at 10²¹ per cm³. Phonon drag and polarons are left out, and whether the crystal can be so doped or so heated isn't calculated.", "The remaining notes are on the crystal's structure and ground state.", "With spin–orbit coupling a gap in r²SCAN is usually too narrow, so it needn't be nearer the real one than the gap without."], "caution": "Some of these results are doubtful; see the notes after them.", "values": {"net_doping_per_cm3": [1e+18, 1e+19, 1e+20, 1e+21], "seebeck_coefficient_microvolt_per_K": {"300 K": [-464, -270, -106, -30], "600 K": [-560, -364, -180, -60], "900 K": [-486, -418, -232, -87]}, "seebeck_coefficient_with_scattering_by_density_of_states_microvolt_per_K": {"300 K": [-408, -217, -66, -11], "600 K": [-501, -305, -126, -23], "900 K": [-499, -357, -170, -37]}, "conductivity_over_relaxation_time_1e18_per_ohm_m_s": {"300 K": [0.07, 0.69, 6.4, 48], "600 K": [0.064, 0.63, 6.0, 47], "900 K": [0.11, 0.59, 5.6, 46]}, "undoped_seebeck_coefficient_microvolt_per_K": {"600 K": -599, "900 K": -430}, "undoped_seebeck_coefficient_with_scattering_by_density_of_states_microvolt_per_K": {"600 K": -784, "900 K": -526}, "undoped_conductivity_over_relaxation_time_1e18_per_ohm_m_s": {"600 K": 0.0021, "900 K": 0.08}, "undoped_carriers_of_each_sign_per_cm3": {"600 K": 2.8e+16, "900 K": 1.2e+18}, "fermi_level_above_the_conduction_band_bottom_eV": {"300 K": [-0.07, -0.01, 0.09, 0.36], "600 K": [-0.21, -0.09, 0.06, 0.35], "900 K": [-0.32, -0.18, 0.01, 0.33]}, "conductivity_mass_in_electron_masses": {"300 K": [0.4, 0.41, 0.44, 0.58], "600 K": [0.44, 0.45, 0.47, 0.6], "900 K": [0.48, 0.49, 0.5, 0.62]}, "seebeck_mass_in_electron_masses": {"300 K": [0.8, 0.8, 0.83, 1.0], "600 K": [0.84, 0.84, 0.87, 1.0], "900 K": [0.89, 0.89, 0.91, 1.0]}, "highest_power_factor_over_relaxation_time_1e10_W_per_m_K2_s": {"300 K": 7.4, "600 K": 21, "900 K": 38}, "doping_at_that_power_factor_per_cm3": {"300 K": 7e+19, "600 K": 2e+20, "900 K": 4e+20}, "seebeck_coefficient_at_that_power_factor_microvolt_per_K": {"300 K": -131, "600 K": -132, "900 K": -133}, "gap_of_these_bands_eV": 0.93}, "structure": {"cell": {"a": 7.544}, "sites": [["Ca", "8c", 0.25, 0.25, 0.25], ["Sn", "4a", 0, 0, 0]], "relaxed_in": "r²SCAN", "starting_structure": "a calculated one from the Alexandria database"}, "ground_state": {"method": "r²SCAN", "program": "dft", "energy_above_hull_meV_per_atom": 12, "magnetic_order": "none"}, "notes_on_the_results": {"notes": ["The bands are r²SCAN's, corrected by a fit to HSE06's own levels at 56 k-points. Near the edges the fit misses a point that is left out of it by about 2 meV, on average.", "The bands have a gap of 0.93 eV, against a gap of 0.79 eV in r²SCAN with spin–orbit coupling.", "Within 0.3 eV of their bottom, the conduction bands have minima at X (3 valleys). Valleys with a barrier of under 15 meV between them count as one.", "The undoped crystal's own electrons and holes change the coefficient by 10 μV/K or more up to 10¹⁸ per cm³ at 900 K, and the second set's often at heavier doping and lower temperature too. Those values hang on the gap, and on giving electrons and holes the same relaxation time.", "The undoped values hang on the gap, and the coefficient above all on the assumption that electrons and holes have the same relaxation time. At 600 K they hold only for a perfect crystal, since a real one's defects can outnumber so few carriers. At 300 K the gap is too wide for the sums to give them.", "The remaining notes are on the crystal's structure and ground state.", "The crystal lies 12 meV per atom above another structure of this formula, one from the Materials Project in space group Pnma.", "At its size, the gap in r²SCAN is typically 20 to 40% too narrow, by our tests, and can be under half the real one."]}, "run_times": {"this_property": ["r²SCAN+SOC single point with band energies, 6 runs (3 atoms, 6×6×6 k-mesh): from 8 s (bands at 15 k-points) to 20 s (bands at 90 k-points) on 4 vCPUs (Intel Xeon), summing to 81 s.", "Gaussian-process model of a hybrid's correction to the bands, 3 runs: 1 to 2 s each on 4 vCPUs, summing to 4 s.", "HSE06+SOC single point with band energies, 2 runs (3 atoms, 4×4×4 k-mesh, light settings): 47 s (bands at 20 k-points) and 51 s (bands at 28 k-points) on 16 vCPUs (Intel Xeon).", "BoltzTraP2, band interpolation and Boltzmann transport (3 atoms, 5 bands, 100 irreducible k-points): 4 s on 4 vCPUs (AMD EPYC).", "BoltzTraP2, band interpolation and search for valleys (3 atoms, 5 bands, 100 irreducible k-points): 2 s on 4 vCPUs (AMD EPYC).", "Together these used 32 vCPU-minutes."]}}